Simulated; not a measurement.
{"formula": "SrLa3Ti4O12", "space_group": "P1", "property": "magnetic ground state among collinear orders", "method": {"name": "r²SCAN+U (U = 1.4 eV on Ti)", "program": "dft", "known_error": "On oxides and halides with a U in our tests, it told rightly whether a magnet has a net moment or is an antiferromagnet in 158 of 184, missed measured ordered moments by 0.3 μB on average, and gave an order to 10 of 11 that really have none. Its competing phases and elements may have used one too. Put on one zero, their energies agreed within 0.13 meV per atom in nine of ten, but about one magnetic run in fifty ended in another state."}, "notes": ["The moments are spins alone, and a site's is that within a sphere whose radius is about 0.4 of its atom's shortest bond.", "A label such as Ti3 counts that element's sites, in the structure's order.", "A U can give moments to a compound with one d electron that really has none, as it does the metal SrVO₃, and VO₂, whose ions really pair.", "With a U, an order of the d orbitals can distort a crystal far more than it really does."], "caution": "Some of these results are doubtful; see the notes after them.", "values": {"magnetic_order": "antiferromagnetic", "kind_of_order_is_decided_in_this_method": false, "net_moment_μB_per_formula_unit": 0.0, "site_moments_μB": {"Ti3": [0.58, -0.58], "Ti4": [0.03, -0.03], "Ti1": [0.65, -0.65], "Ti2": [0.62, -0.62]}, "list_of_orders_from_another_structure_or_filling": [{"order": "spins opposed in half of the Ti–Ti pairs at 3.92 Å, half at 3.97 Å and 7/10 at 5.61 Å", "energy_meV_per_magnetic_atom": -5.7}, {"order": "parallel spins", "energy_meV_per_magnetic_atom": 0}, {"order": "spins opposed in none of the Ti–Ti pairs at 3.92 Å, 2/5 at 3.97 Å and half at 5.61 Å", "energy_meV_per_magnetic_atom": 2.5}, {"order": "spins opposed in half of the Ti–Ti pairs at 3.92 Å, half at 3.97 Å and 3/10 at 5.61 Å", "energy_meV_per_magnetic_atom": 4.3}, {"order": "spins opposed in all of the Ti–Ti pairs at 3.92 Å, all at 3.97 Å and none at 5.61 Å", "energy_meV_per_magnetic_atom": 80}]}, "structure": {"cell": {"a": 5.608, "b": 5.622, "c": 7.898, "alpha": 90.18, "beta": 90.48, "gamma": 90.02}, "sites": [["Sr", "1a", 0, 0, 0], ["La", "1a", 0.4329, 0.5018, 0.5006], ["La", "1a", 0.5039, 0.5147, 0.0009], ["La", "1a", 0.9306, 0.0129, 0.4998], ["Ti", "1a", 0.4671, 0.0056, 0.2491], ["Ti", "1a", 0.4674, 0.006, 0.7519], ["Ti", "1a", 0.9681, 0.5077, 0.2485], ["Ti", "1a", 0.9684, 0.5078, 0.7529], ["O", "1a", 0.1733, 0.2248, 0.2917], ["O", "1a", 0.1812, 0.2342, 0.704], ["O", "1a", 0.2519, 0.7126, 0.7866], ["O", "1a", 0.2677, 0.7164, 0.216], ["O", "1a", 0.4649, 0.0842, 0.9939], ["O", "1a", 0.4749, 0.9333, 0.5054], ["O", "1a", 0.674, 0.2901, 0.2894], ["O", "1a", 0.6921, 0.2926, 0.7051], ["O", "1a", 0.751, 0.7743, 0.7833], ["O", "1a", 0.7588, 0.784, 0.2187], ["O", "1a", 0.9558, 0.4417, 0.9918], ["O", "1a", 0.9833, 0.5854, 0.5059]], "relaxed_in": "r²SCAN+U (U = 1.4 eV on Ti)", "starting_structure": "a guess, made by putting other elements into another crystal's structure, and relaxing or resizing it with learned potentials"}, "ground_state": {"method": "r²SCAN+U", "program": "dft", "energy_above_hull_meV_per_atom": 0}, "notes_on_the_results": {"notes": ["By their coarse meshes of k-points, the list's energies can be several meV off.", "The runs in the list of orders had another structure, spin state or filling of the orbitals than the ground state, so their energies don't measure the coupling of its spins.", "The crystal's relaxation began in space group P2 with 20 atoms in the primitive cell, and didn't keep that symmetry.", "The magnetic order is undecided, since the lowest states are too close to rank with confidence. One of them has a net moment of 3.0 μB per formula unit, and the values are for another. Spins are parallel out to 3.93 Å, and opposed in half of the Ti1–Ti3 pairs at 3.97 Å and in none of the Ti1–Ti2 pairs at 3.97 Å. The spins form alternating (1 −1 0) layers, 4.0 Å apart. The pairs that O bridges at over 140° are Ti–O–Ti at 3.93 Å (155°), all parallel; and Ti–O–Ti at 3.97 Å (154 to 159°), 2/5 opposed.", "No state is clearly lower than this one, of those found from 44 collinear starts. The list's distances and energies, per magnetic atom, are from rougher runs with fewer k-points, on one structure from earlier in the search, far from the final one. The order that ends lowest has none at 3.92 Å, 2/5 at 3.97 Å and 3/4 at 5.61 Å opposed. The comparison of the orders puts this state 0.8 meV per magnetic atom above parallel spins. That is within these runs' error. The order that is lowest in the list ends 75 meV per magnetic atom above this one. It seems to lack the change of structure that this one has. So that difference may be no coupling of the spins, and the pattern of the opposed spins is in doubt. The gap depends on the order: in r²SCAN+U and on the same k-points, another state, with a net moment of 3.0 μB per formula unit, has a gap that is 0.17 eV narrower. The list leaves out further states, from +11.7 up. In the list, the states at 0 and +80 are metals. The atoms that count as magnetic here are 3/4 of the Ti.", "This order ends lower than any in the list, after a relaxation that shifts atoms by up to 0.29 Å.", "Parallel spins gain 79 meV per magnetic atom in a state that another run of the search reached, and that their final run lacks. The comparison of the orders is with that run. So the difference isn't counted as a coupling of the spins, and parallel ones may lie lower still.", "The electrons with a U may settle in several states, and this is the lowest that a search found in this cell. The orbitals with a U have less symmetry than the starting structure, and the atoms were free to follow."]}}